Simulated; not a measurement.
{"formula": "Fe2PdSe4", "space_group": "C2/m", "property": "plasma frequency and Fermi velocity", "method": {"name": "r²SCAN", "program": "The DFT code and BoltzTraP2 26.3.1", "known_error": "In our tests on 28 metals, its plasma frequencies missed the measured ones by 13% in the median and were mostly too high, most of all in the magnets Fe and FeSn, at 1.7 and 2.6 times the measured."}, "notes": ["BoltzTraP2 interpolated the bands from 4477 irreducible k-points. The sums over the Fermi surface are at 300 K, without spin–orbit coupling. The plasma frequency is Drude's, unscreened. All electrons are taken to have one mean free path λ, which isn't calculated. Correlations that make electrons heavier are left out.", "These are the figures of the magnetic order that is given, and can change much with that order.", "The remaining notes are on the crystal's structure and ground state.", "Without a U, r²SCAN can turn an insulating sulfide or selenide with moments into a metal, as r²SCAN did GaV₄S₈ in our tests, though most such metals had no gap in HSE06 either.", "r²SCAN can give a metal moments that are too large, or that the real one lacks, and can choose the wrong order."], "values": {"plasma_frequency_eV": 2.15, "rms_fermi_velocity_1e5_m_per_s": 2.27, "resistivity_times_mean_free_path_1e-16_ohm_m2": 27.3, "lowest_plasma_frequency_eV": 1.54, "highest_plasma_frequency_eV": 2.48, "resistivity_times_mean_free_path_along_best_axis_1e-16_ohm_m2": 21.2, "resistivity_times_mean_free_path_along_worst_axis_1e-16_ohm_m2": 46.1}, "structure": {"cell": {"a": 12.907, "b": 3.63, "c": 6.334, "beta": 115.83}, "sites": [["Fe", "4i", 0.2594, 0, 0.3054], ["Pd", "2a", 0, 0, 0], ["Se", "4i", 0.1132, 0, 0.4508], ["Se", "4i", 0.3565, 0, 0.0159]], "relaxed_in": "r²SCAN", "starting_structure": "a calculated one from the Alexandria database"}, "ground_state": {"method": "r²SCAN", "program": "dft", "energy_above_hull_meV_per_atom": 82, "magnetic_order": "antiferromagnetic"}, "notes_on_the_results": {"notes": ["The plasma frequency is 2.48 eV at 10° from a, 2.30 along b and 1.54 at 10° from the normal to the ab plane, with a root mean square of 2.15. On their own k-mesh, these sums have 0.65 states per eV and atom at the Fermi level.", "The resistivity times λ is 21.2 × 10⁻¹⁶ Ω m² at 6° from a, 24.4 along b and 46.1 at 6° from the normal to the ab plane, with a harmonic mean of 27.3."]}, "run_times": {"this_property": ["r²SCAN single point with band energies, 20 runs (14 atoms, 384 k-points, spin-polarised): from 36 s (bands at 80 k-points) to 1.8 min (bands at 320 k-points) on 16 vCPUs, summing to 26 min.", "BoltzTraP2, band interpolation and Boltzmann transport, 4 runs (14 atoms): from 3 s (14 bands, 80 irreducible k-points) to 13 s (16 bands, 1,573 irreducible k-points) on 4 vCPUs, summing to 24 s.", "BoltzTraP2, band interpolation and Boltzmann transport (14 atoms, 16 bands, 4,477 irreducible k-points): 48 s on 32 vCPUs (AMD EPYC).", "Together these used 7.5 vCPU-hours."]}}